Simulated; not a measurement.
{"formula": "YbMn6Ge6", "space_group": "Amm2", "property": "magnetic moments under pressure", "method": {"name": "r²SCAN, from cells of slightly less and more volume with the shape and atoms relaxed, at 0 K", "program": "dft", "known_error": "In our tests of r²SCAN on three strongly magnetic metals, the net moment's fall with pressure was within 12% of the measured one in two of them, but three times too small in YFe₂, and in 29 crystals whose d ln m/d ln V was 1 or more, another meta-GGA found no magnetic order in half, and typically differed by a factor of two in the rest."}, "notes": ["r²SCAN can give V, Cr or Mn moments that are too large, or that the real metal lacks, and may then make it far too soft. In one test, on ten metals in which a third or more of the atoms were of those elements and had at least 1 μB, three bulk moduli were 24 to 43% below the measured ones, and the rest within 18%.", "The values leave out spin–orbit coupling.", "The remaining notes are on the crystal's structure and ground state.", "r²SCAN binds trivalent Yb too weakly, by about 0.6 eV for each Yb atom beyond its usual error, and divalent YbCl₂ by 0.4, in our tests against measurement. It also puts Yb's filled 4f levels too high, which narrows the gap of a compound of divalent Yb or closes it.", "r²SCAN can give a metal moments that are too large, or that the real one lacks, and can choose the wrong order.", "r²SCAN's large moments on Mn made several metals' volumes over 5% too large in our tests."], "caution": "The crystal's structure or ground state is in some doubt; see the notes after the results.", "values": {"log_moment_slope_with_log_volume": 1.29, "hydrostatic_bulk_modulus_GPa": 61.9}, "structure": {"cell": {"a": 8.126, "b": 5.386, "c": 9.246}, "sites": [["Yb", "2a", 0, 0, 0], ["Mn", "4c", 0.2587, 0, 0.4988], ["Mn", "8f", 0.248, 0.2492, 0.2505], ["Ge", "2a", 0, 0, 0.3359], ["Ge", "2a", 0, 0, 0.661], ["Ge", "2b", 0.5, 0, 0.3211], ["Ge", "2b", 0.5, 0, 0.6745], ["Ge", "4c", 0.3458, 0, 0.0053]], "relaxed_in": "r²SCAN", "starting_structure": "a calculated one from the Materials Project"}, "ground_state": {"method": "r²SCAN", "program": "dft", "energy_above_hull_meV_per_atom": 50, "magnetic_order": "antiferromagnetic"}, "notes_on_the_results": {"notes": ["With 2% less and more volume (steps of 0.02 in ln V), and the shape and atoms relaxed, in the same magnetic order, the pressure changes by +1.17 and −1.30 GPa, which is a bulk modulus of 61.9 GPa. Each 1% of volume changes a by 0.06%, b by 0.48% and c by 0.47%.", "The integral of the spin density's size, which is 1.68 μB per atom, changes by −2.81% when squeezed and by +2.34% when stretched, so d ln m/d ln V is 1.29.", "The remaining notes are on the crystal's structure and ground state.", "The crystal's structure is within 0.1 Å of space group Cmmm.", "The crystal's relaxation began in space group P6/mmm with 13 atoms in the primitive cell, and didn't keep that symmetry.", "Spin–orbit coupling takes the ground state's density of states at the Fermi level from 0.40 to 0.71 per eV per atom. So large a change may come from a sharp peak, and is then unreliable."]}, "run_times": {"this_property": ["r²SCAN relaxation in a fixed cell, 8 runs (26 atoms, 224 k-points, spin-polarised): from 11 min (1 step) to 21 min (4 steps) on 16 vCPUs (AMD EPYC), summing to 2.1 h."]}}